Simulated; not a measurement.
{"subject": "A step of wet etching: the Si–O bond of Si(OH)₃–OSiH₃, attacked in water by OH⁻, with 1 further water molecule", "context": "The cluster is a free molecule that stands for one site of SiO₂, with no lattice to hold it. The etchant is met in TMAH, KOH and ammonia baths. Clusters and etchants are crossed systematically, so this needn't be a workable etch, and one step's rate isn't a film's etch rate.", "cluster_smiles": "O[Si:1](O)(O)[O:2][SiH3]", "etchant_smiles": "[OH-:3]", "numbered_atoms": "1 is the centre, 2 leaves it, and 3 or an atom like it attacks. Protons on N, O, S and halogens are free to move, so the names are of the starting forms.", "total_charge": -1, "method": {"search": "A learned potential (OrbMol-v2), with a correction for the solvent that we fitted to DFT, searched at random for the complexes, intermediates and saddles, with protons passing directly or by way of the other molecules. It kept only paths on which the named etchant breaks the named bond, though a water may bind the centre too, and which leave the cluster's other bonds whole. So an attack by another of the molecules, on another bond or on a capping group may be faster. Most of that search ran on a quicker network that we taught to copy the potential, which then refined the lowest. All structures are closed shells, so no path by way of radicals, or of the solid's own electrons and holes, was searched.", "structures_and_vibrations": "B3LYP-D4 in PySCF, in a C-PCM continuum of water with SMD's radii (but at least 2 Å for metals), then converged the lowest candidates, followed each saddle downhill to both its ends by relaxations in short steps, and gave the vibrations, by differences of its forces. Its basis is def2-SVP on H to F, and def2-TZVP on heavier atoms without the main groups' f functions, with diffuse functions on N, chalcogens and halogens. Every structure, vibration and energy here is from DFT or beyond. ", "energies": "Final energies are single points by PySCF, in the def2-TZVPD basis with density fitting, in SMD's continuum of water at 25 °C, with SMD18's radii for Br and I and at least 2 Å for each metal. Elements past Kr have def2's scalar-relativistic core potentials, and there is no other relativity, no spin–orbit coupling and no counterpoise correction. The second continuum is C-PCM, with 1.2 times the van der Waals radii (1.32 Å for H, and at least 2.4 Å for metals) and no surface tensions. The values in a vacuum are on the same structures. There most ions with two or more negative charges don't bind their last electrons, which only the basis holds in. CCSD(T) is a composite estimate of its basis limit in a vacuum, with ωB97M-V's solvation energy added: Hartree–Fock in quadruple zeta, MP2's correlation extrapolated from triple and quadruple zeta (both by PySCF), and Psi4's DLPNO-CCSD(T) less its local MP2 in triple zeta, with its normal cut-offs, but for a tight one on pairs and looser ones on triples. The bases are jun-cc-pV(n+d)Z for H, B to F and Al to Cl, cc-pwCVnZ for the d block, and aug-cc-pwCVnZ less its highest diffuse shell for the heavier p block, with core potentials from Cu on. The d block's outer cores and the heavier p block's d shells are correlated, and other cores are frozen. On 14 small reactions of ours, the local approximation was 0.014 eV (0.6% of their mean size) from canonical CCSD(T) on average, and at most 0.04 eV (3%), and bound every complex a little too weakly.", "charges_and_bond_orders": "Charges, Wiberg's bond orders (both in intrinsic atomic orbitals) and frontier levels are ωB97M-V's in SMD. Atoms are numbered by their lines in that point's own structure, and angles are in degrees.", "free_energies": "A free energy adds to each method's energy the zero-point and thermal terms of a rigid rotor and harmonic oscillator, with Grimme's free-rotor entropy for soft modes, at 1 mol/L. Each state is the lowest arrangement that was found for it, with no symmetry number or entropy of conformers, so values are for one bond. Changes of conformer and of hydrogen bonds, the moves of protons away from an intermediate's centre or within the reactants' and products' complexes, and a metal's uptake of water are all taken to be fast.", "barriers_and_rates": "The barrier is the largest rise in free energy along the path, from the separate reactants, their complex, or any intermediate that is reached before that rise's top. B3LYP-D4, with estimated thermal terms, judges which minima off the path are so reached. But where such a minimum seemed deep enough to raise the barrier, and its way in lay within about 30 kJ/mol of that top, ωB97M-V at 25 °C settles it for all methods. Every method's barrier is along the path that is lowest by ωB97M-V, which needn't be its own lowest. Rates are Eyring's, with no tunnelling or recrossing. The continuum is that of pure water at 25 °C at every temperature, which is a rough stand-in for a hot or concentrated bath, and its own entropy is counted in the energy. Bringing molecules together costs a gas's entropy here, so a barrier from the separate reactants probably grows too fast with temperature, by roughly 15 kJ/mol in 100 K, and these rates give no reliable activation energy."}, "known_errors": "These calculations missed their check against measurements, in every method. On 31 measured rates of molecules in water, ωB97M-V's barriers are 13 kJ/mol (17%) off on average, which is over a hundredfold in rate. It orders 49 of 53 clearly different pairs of molecules' rates rightly, but its differences are about as far off as the measured ones are large. Against 19 etch rates of Si, Ge and their compounds, each taken as one site's barrier, it's 27 kJ/mol (30%) off, and orders only 16 of 21 clear pairs rightly, so it doesn't predict selectivities. Its 22 activation energies are 30 kJ/mol (51%) too low on average. No molecule tested an oxidation, fluoride's attack on Si, or any bond of Si or Ge but Si–O, and nothing tested HfO₂, ZrO₂, a low-k film or any III–V compound but AlN. For Si–O bonds, ωB97M-V's barriers are 13 kJ/mol (19%) too high on average for four methylsiloxanes with H₃O⁺ and OH⁻, but 30 (30%) too low against six etch rates of silica. The continuum alone hydrates a small ion too weakly, so with few waters the separate reactants lie too high, by tens of kJ/mol where there are none, and the levels above them are too low. The barrier can still be much higher, with so little water to carry a proton or hydrate the group that leaves. Water's own path also runs in such a bath, so a barrier above water's doesn't mean that this etchant slows the step. In our own tests, three new searches in place of the one, with an earlier and less thorough way of following them up, moved 102 barriers by 4 kJ/mol (6%) on average, 13 of them by over 10, and by at most 26. Converging and vibrating the structures again in a triple-zeta basis on every atom moved 21 smaller cases' barriers by 1.2 kJ/mol (1.4%) on average, and by at most 4. The forces leave out the grid's response. Adding it, on a finer grid, moved 34 structures' free energies by 0.3 kJ/mol on average (0.4% of a typical barrier), and by at most 3.", "separate_reactants": {"about": "The zero of every level is the cluster alone at 1 mol/L, and the etchant together with its waters at 1 mol/L, each in the continuum.", "cluster": {"centre": "Si2", "centre's_charge": 1.97, "centre's_neighbours": [{"atoms": "Si2–O5", "group": "O(Si), which leaves", "length_ang": 1.618, "bond_order": 0.72, "charge": -1.03, "hydrogen_bonds_accepted": 0}, {"atoms": "Si2–O1", "group": "OH", "length_ang": 1.633, "bond_order": 0.75, "charge": -0.91, "hydrogen_bonds_accepted": 0, "angle_from_the_leaving_atom": 112}, {"atoms": "Si2–O3", "group": "OH", "length_ang": 1.638, "bond_order": 0.75, "charge": -0.92, "hydrogen_bonds_accepted": 0, "angle_from_the_leaving_atom": 105}, {"atoms": "Si2–O4", "group": "OH", "length_ang": 1.633, "bond_order": 0.75, "charge": -0.91, "hydrogen_bonds_accepted": 0, "angle_from_the_leaving_atom": 112}], "highest_filled_eV": -11.136, "lowest_empty_eV": 0.59}, "etchant_with_its_waters": {"molecules": "OH⁻ + H₂O", "highest_filled_eV": -9.357}}, "mechanism": "associative: the centre takes a new group, and the bond breaks afterwards", "lowest_path_found": [{"point": "the reactants' complex", "molecules": "Si₂H₅O₄⁻ + 2 H₂O", "free_energy_at_25_C_kJ_per_mol": {"ωB97M-V": -30.9, "PBE0-D3(BJ)": -33.3, "r²SCAN-D4": -36.3, "LC-ωPBE-D3(BJ)": -27.0, "CCSD(T)": -30.8, "ωB97M-V in C-PCM": -41.5}, "energy_without_thermal_terms_by_ωB97M-V_kJ_per_mol": -90.3, "centre": "Si2", "centre's_charge": 1.86, "centre's_neighbours": [{"atoms": "Si2–O5", "group": "O(Si), which leaves", "length_ang": 1.672, "bond_order": 0.64, "charge": -1.04, "hydrogen_bonds_accepted": 0}, {"atoms": "Si2–O1", "group": "OH", "length_ang": 1.653, "bond_order": 0.71, "charge": -0.96, "hydrogen_bonds_accepted": 0, "angle_from_the_leaving_atom": 106}, {"atoms": "Si2–O3", "group": "O", "length_ang": 1.581, "bond_order": 1.01, "charge": -1.15, "hydrogen_bonds_accepted": 1, "angle_from_the_leaving_atom": 111}, {"atoms": "Si2–O4", "group": "OH", "length_ang": 1.662, "bond_order": 0.7, "charge": -0.93, "hydrogen_bonds_accepted": 0, "angle_from_the_leaving_atom": 106}]}, {"point": "saddle 1", "what": "Between the two ends of its descents, Si2–O7 forms and H9 moves from O7 to O1.", "unstable_mode_per_cm": "208i", "that_mode_mostly_changes": ["Si2–O7"], "free_energy_at_25_C_kJ_per_mol": {"ωB97M-V": 17.6, "PBE0-D3(BJ)": 20.5, "r²SCAN-D4": 13.1, "LC-ωPBE-D3(BJ)": 24.7, "CCSD(T)": 21.1, "ωB97M-V in C-PCM": 0.2}, "energy_without_thermal_terms_by_ωB97M-V_kJ_per_mol": -44.1, "centre": "Si2", "centre's_charge": 1.89, "centre's_neighbours": [{"atoms": "Si2–O5", "group": "O(Si), which leaves", "length_ang": 1.672, "bond_order": 0.63, "charge": -1.04, "hydrogen_bonds_accepted": 0}, {"atoms": "Si2–O1", "group": "OH", "length_ang": 1.656, "bond_order": 0.72, "charge": -0.94, "hydrogen_bonds_accepted": 0, "angle_from_the_leaving_atom": 98}, {"atoms": "Si2–O3", "group": "OH", "length_ang": 1.659, "bond_order": 0.72, "charge": -0.92, "hydrogen_bonds_accepted": 0, "angle_from_the_leaving_atom": 98}, {"atoms": "Si2–O4", "group": "OH", "length_ang": 1.647, "bond_order": 0.74, "charge": -0.93, "hydrogen_bonds_accepted": 0, "angle_from_the_leaving_atom": 99}, {"atoms": "Si2–O7", "group": "OH", "length_ang": 2.368, "bond_order": 0.22, "charge": -0.98, "hydrogen_bonds_accepted": 1, "angle_from_the_leaving_atom": 175}]}, {"point": "intermediate 1", "what": "an adduct", "molecules": "Si₂H₇O₅⁻ + H₂O", "free_energy_at_25_C_kJ_per_mol": {"ωB97M-V": -24.5, "PBE0-D3(BJ)": -18.7, "r²SCAN-D4": -24.4, "LC-ωPBE-D3(BJ)": -19.9, "CCSD(T)": -24.5, "ωB97M-V in C-PCM": -38.4}, "energy_without_thermal_terms_by_ωB97M-V_kJ_per_mol": -87.2, "centre": "Si2", "centre's_charge": 1.86, "centre's_neighbours": [{"atoms": "Si2–O5", "group": "O(Si), which leaves", "length_ang": 1.779, "bond_order": 0.53, "charge": -1.05, "hydrogen_bonds_accepted": 0}, {"atoms": "Si2–O1", "group": "OH", "length_ang": 1.775, "bond_order": 0.54, "charge": -0.91, "hydrogen_bonds_accepted": 1, "angle_from_the_leaving_atom": 178}, {"atoms": "Si2–O3", "group": "OH", "length_ang": 1.693, "bond_order": 0.67, "charge": -0.92, "hydrogen_bonds_accepted": 0, "angle_from_the_leaving_atom": 89}, {"atoms": "Si2–O4", "group": "OH", "length_ang": 1.696, "bond_order": 0.67, "charge": -0.94, "hydrogen_bonds_accepted": 0, "angle_from_the_leaving_atom": 91}, {"atoms": "Si2–O7", "group": "OH", "length_ang": 1.695, "bond_order": 0.67, "charge": -0.94, "hydrogen_bonds_accepted": 0, "angle_from_the_leaving_atom": 90}]}, {"point": "saddle 2", "what": "Between the two ends of its descents, Si2–O5 breaks.", "unstable_mode_per_cm": "187i", "that_mode_mostly_changes": ["Si2–O5"], "free_energy_at_25_C_kJ_per_mol": {"ωB97M-V": -0.1, "PBE0-D3(BJ)": 3.1, "r²SCAN-D4": -4.1, "LC-ωPBE-D3(BJ)": 6.6, "CCSD(T)": 1.9, "ωB97M-V in C-PCM": -16.0}, "energy_without_thermal_terms_by_ωB97M-V_kJ_per_mol": -63.3, "centre": "Si2", "centre's_charge": 1.89, "centre's_neighbours": [{"atoms": "Si2–O5", "group": "O(Si), which leaves", "length_ang": 2.258, "bond_order": 0.25, "charge": -1.06, "hydrogen_bonds_accepted": 1}, {"atoms": "Si2–O1", "group": "OH", "length_ang": 1.661, "bond_order": 0.71, "charge": -0.92, "hydrogen_bonds_accepted": 0, "angle_from_the_leaving_atom": 82}, {"atoms": "Si2–O3", "group": "OH", "length_ang": 1.689, "bond_order": 0.65, "charge": -0.95, "hydrogen_bonds_accepted": 0, "angle_from_the_leaving_atom": 175}, {"atoms": "Si2–O4", "group": "OH", "length_ang": 1.665, "bond_order": 0.71, "charge": -0.92, "hydrogen_bonds_accepted": 0, "angle_from_the_leaving_atom": 82}, {"atoms": "Si2–O7", "group": "OH", "length_ang": 1.652, "bond_order": 0.73, "charge": -0.94, "hydrogen_bonds_accepted": 0, "angle_from_the_leaving_atom": 85}]}, {"point": "the products' complex", "molecules": "SiH₄O₄ + SiH₃O⁻ + H₂O", "free_energy_at_25_C_kJ_per_mol": {"ωB97M-V": -31.7, "PBE0-D3(BJ)": -37.9, "r²SCAN-D4": -43.0, "LC-ωPBE-D3(BJ)": -28.7, "CCSD(T)": -30.7, "ωB97M-V in C-PCM": -48.3}, "energy_without_thermal_terms_by_ωB97M-V_kJ_per_mol": -87.3, "centre": "Si2", "centre's_charge": 1.94, "centre's_neighbours": [{"atoms": "Si2–O5", "group": "O(Si), which leaves", "length_ang": 3.532, "bond_order": 0, "charge": -1.08, "hydrogen_bonds_accepted": 2}, {"atoms": "Si2–O1", "group": "OH", "length_ang": 1.636, "bond_order": 0.76, "charge": -0.96, "hydrogen_bonds_accepted": 0}, {"atoms": "Si2–O3", "group": "OH", "length_ang": 1.618, "bond_order": 0.8, "charge": -0.98, "hydrogen_bonds_accepted": 0}, {"atoms": "Si2–O4", "group": "OH", "length_ang": 1.644, "bond_order": 0.73, "charge": -0.93, "hydrogen_bonds_accepted": 0}, {"atoms": "Si2–O7", "group": "OH", "length_ang": 1.648, "bond_order": 0.72, "charge": -0.93, "hydrogen_bonds_accepted": 0}]}], "barrier": {"at_25_C_kJ_per_mol": {"ωB97M-V": 48.5, "PBE0-D3(BJ)": 53.8, "r²SCAN-D4": 49.4, "LC-ωPBE-D3(BJ)": 51.8, "CCSD(T)": 51.8, "ωB97M-V in C-PCM": 41.7}, "range_over_the_methods_kJ_per_mol": 12.1, "that_range_as_percent_of_ωB97M-V's_barrier": 25, "by_ωB97M-V_it_runs": "from the reactants' complex to saddle 1", "its_parts_by_ωB97M-V_kJ_per_mol": {"energy_in_a_vacuum": 10.3, "the_continuum": 35.9, "zero_point_energy": -2.4, "thermal_enthalpy": -3.2, "minus_T_times_entropy": 7.9}, "the_same_rise_by_the_structures'_B3LYP-D4_kJ_per_mol": 61.8}, "rates": [{"celsius": 25, "barrier_by_ωB97M-V_kJ_per_mol": 48.5, "log10_of_the_rate_per_second_with_1_mol_per_L_of_etchant": {"ωB97M-V": 4.3, "PBE0-D3(BJ)": 3.4, "r²SCAN-D4": 4.1, "LC-ωPBE-D3(BJ)": 3.7, "CCSD(T)": 3.7, "ωB97M-V in C-PCM": 5.5}, "log10_of_the_dilute_rate_constant_from_the_separate_reactants_by_ωB97M-V_L_per_mol_s": 9.7}, {"celsius": 80, "barrier_by_ωB97M-V_kJ_per_mol": 49.8, "log10_of_the_rate_per_second_with_1_mol_per_L_of_etchant": {"ωB97M-V": 5.5, "PBE0-D3(BJ)": 4.7, "r²SCAN-D4": 5.4, "LC-ωPBE-D3(BJ)": 5.0, "CCSD(T)": 5.0, "ωB97M-V in C-PCM": 6.5}}], "net_reaction": {"about": "That bond's reaction with the neutral reagent, between separate molecules in the continuum with no explicit water, each at 1 mol/L but for water, which is pure. Against eight measured equilibria, ωB97M-V's net reactions are 28 kJ/mol (109%) too favourable for the four in which HF replaces a borate's OH, and 6 (47%) off on average for the rest.", "smiles": "O + O[Si](O)(O)O[SiH3] >> O[SiH3] + O[Si](O)(O)O", "free_energy_at_25_C_kJ_per_mol": {"ωB97M-V": 4.7, "PBE0-D3(BJ)": 5.0, "r²SCAN-D4": 3.9, "LC-ωPBE-D3(BJ)": 6.6, "CCSD(T)": 7.1, "ωB97M-V in C-PCM": 5.4}, "energy_without_thermal_terms_by_ωB97M-V_kJ_per_mol": 17.2}, "starts_in_the_search": 10584, "series": ["Si–OSiH₃, with OH or F on the centre, in which what changes is the number of F groups on the centre", "Si–OSiH₃, with OH or OSiH₃ on the centre, in which what changes is the number of OSiH₃ groups on the centre", "Si(OH)₂–OSiH₃, with OH or O⁻ on the centre, in which what changes is the number of O⁻ groups on the centre", "Si(OH)₃ bound to another Si through O, in which what changes is the group that leaves", "Si–OSiH₃, with OH or CH₃ on the centre, in which what changes is the number of CH₃ groups on the centre", "Si–OSiH₃, with OH or H on the centre, in which what changes is the number of H groups on the centre", "Si–OSiH₃, with OH or NH₂ on the centre, in which what changes is the number of NH₂ groups on the centre", "Si(OH)₃ bound to SiH₃ through a bridge, in which what changes is the bridge", "Si(OH)₃–OSiH₃ with each etchant"], "structures_ang": {"the separate cluster": ["O -1.291 1.929 0.038", "Si -0.788 0.436 0.470", "O 0.247 0.451 1.739", "O -2.203 -0.311 0.795", "O 0.019 -0.307 -0.720", "Si 1.414 -0.958 -1.309", "H -0.630 2.605 -0.171", "H -0.037 0.858 2.571", "H -2.192 -1.245 1.052", "H 2.207 0.100 -1.977", "H 2.203 -1.549 -0.201", "H 1.050 -2.008 -2.287"], "the reactants' complex": ["O -1.299 1.677 0.531", "Si -1.342 0.032 0.691", "O -0.240 -0.604 1.629", "O -2.916 -0.187 1.177", "O -1.237 -0.597 -0.855", "Si -0.209 -1.595 -1.655", "O 1.291 2.438 -0.041", "O 2.188 0.194 1.206", "H -0.408 2.036 0.299", "H 1.247 -0.165 1.377", "H -3.160 -1.086 1.439", "H 1.175 -1.055 -1.654", "H -0.680 -1.708 -3.056", "H -0.188 -2.949 -1.043", "H 1.468 2.368 -0.991", "H 1.719 1.635 0.360", "H 2.590 -0.433 0.586"], "saddle 1": ["O -1.387 -0.094 1.612", "Si -0.110 -0.323 0.581", "O 0.283 -1.875 0.146", "O 0.241 0.860 -0.510", "O 1.123 -0.058 1.678", "Si 2.579 0.682 1.719", "O -1.986 -0.694 -0.815", "O -1.263 0.619 -2.840", "H -2.187 -0.236 1.070", "H -0.311 -2.242 -0.524", "H -0.252 0.879 -1.360", "H 3.441 0.255 0.586", "H 3.249 0.314 2.991", "H 2.437 2.160 1.668", "H -2.287 -1.608 -0.926", "H -1.674 0.024 -2.097", "H -1.898 1.337 -2.981"], "intermediate 1": ["O -0.296 -1.655 1.225", "Si -0.487 -0.073 0.444", "O 1.197 0.098 0.437", "O -1.282 -0.806 -0.862", "O -0.633 1.524 -0.327", "Si 0.420 2.597 -0.938", "O -1.432 0.456 1.748", "O 1.235 -3.471 -0.045", "H -1.140 -2.073 1.444", "H 1.660 -0.657 0.827", "H -1.547 -0.149 -1.521", "H -0.351 3.716 -1.548", "H 1.285 2.024 -2.008", "H 1.316 3.191 0.093", "H -1.725 1.369 1.617", "H 0.649 -2.803 0.404", "H 1.131 -3.289 -0.990"], "saddle 2": ["O -0.049 0.294 2.126", "Si 0.359 1.234 0.818", "O 0.749 2.578 1.763", "O -0.809 1.960 -0.120", "O -0.300 -0.601 -0.322", "Si -1.692 -1.409 -0.445", "O 1.824 0.978 0.100", "O 1.799 -1.216 -1.703", "H -0.250 -0.616 1.869", "H 0.980 3.371 1.262", "H -1.129 1.377 -0.824", "H -2.144 -1.977 0.864", "H -1.583 -2.557 -1.395", "H -2.817 -0.551 -0.935", "H 1.910 0.242 -0.540", "H 0.922 -1.120 -1.214", "H 2.230 -1.987 -1.305"], "the products' complex": ["O 2.104 0.279 -0.653", "Si 1.657 -0.251 0.829", "O 0.473 0.633 1.489", "O 2.992 -0.242 1.789", "O -1.556 0.957 0.000", "Si -2.709 -0.170 0.016", "O 1.142 -1.816 0.780", "O 0.013 1.181 -2.070", "H 1.373 0.602 -1.251", "H -0.377 0.778 0.913", "H 3.500 0.580 1.855", "H -2.747 -0.972 -1.249", "H -4.083 0.401 0.180", "H -2.535 -1.156 1.128", "H 1.694 -2.457 0.308", "H -0.662 1.100 -1.317", "H -0.280 0.552 -2.747"]}, "run_times": ["search by a learned potential (OrbMol-v2) plus a model of solvation, 2 runs (12 to 17 atoms): 74 to 861 s each on 16 vCPUs (AMD EPYC).", "convergence of saddles, with the descents to their ends, by B3LYP-D4 in C-PCM water, in PySCF, 2 runs (17 atoms): 211 to 231 s each on 8 vCPUs (AMD EPYC).", "relaxation of the lowest candidates by B3LYP-D4 in C-PCM water, in PySCF, 3 runs (17 atoms): 168 to 229 s each on 8 vCPUs (AMD EPYC).", "vibrations by B3LYP-D4 in C-PCM water, in PySCF, 5 runs (17 atoms): 145 to 302 s each on 16 vCPUs (AMD EPYC, Intel Xeon).", "relaxation of the lowest candidates by B3LYP-D4 in C-PCM water, in PySCF, 5 runs (3 to 12 atoms): 17 to 195 s each on 4 vCPUs (AMD EPYC).", "vibrations by B3LYP-D4 in C-PCM water, in PySCF, 5 runs (3 to 12 atoms): 7 to 177 s each on 4 vCPUs (AMD EPYC).", "search by a learned potential (OrbMol-v2) plus a model of solvation, 4 runs (3 to 9 atoms): 10 to 234 s each on 4 vCPUs (AMD EPYC).", "def2-TZVPD single points in PySCF, in four functionals in SMD water, and in ωB97M-V also in C-PCM and a vacuum, 10 runs (3 to 17 atoms): 18 to 360 s each on 4 vCPUs (AMD EPYC, Intel Xeon)."]}